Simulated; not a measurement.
{"formula": "Li4Ta3NbO12", "space_group": "R3", "property": "core-level shift in X-ray photoemission", "of": {"line": "Nb 3d", "reference": "niobium, in space group 229"}, "method": {"name": "r²SCAN without spin–orbit coupling, with a core electron taken out of one atom in a supercell of 80 atoms, and the valence electrons relaxed (ΔSCF). Our own script subtracts the reference crystal's result", "program": "VASP 6.6.1, with our DFT code and pydefect 0.10.1 for a charged supercell's images", "known_error": "In our tests on 16 lines of oxides with a gap, 11 shifts were 0.4 to 1.5 eV above the measured ones, by 1.1 on average, and the others, which were Ti's and those of the narrow-gap Bi₂O₂Se, were up to 0.8 below them."}, "notes": ["The hole leaves the supercell charged. The screening part includes a correction of +0.47 eV for its periodic images, with the electrons' permittivity of 4.7 that our DFT code gives in r²SCAN.", "Counted from the valence band's top, as the known error's measurements of such crystals are too, a shift tells as much of that top as of the atom's charge. Counted from the Fermi level, as most spectra are, the line would lie higher by up to that top's real distance from the conduction band. The top is r²SCAN's, whose error differs between kinds of state, so a small shift between two crystals with unlike tops may be the functional's.", "A positive shift is a higher binding energy than the reference's. The initial-state part is from the level's depth in the ground state, and the screening part is positive where the hole is screened less well than in the reference. Satellites, vibrations and surfaces are left out.", "The level's depth is from the crystal's own cell, and the screening part from two runs of the supercell with the same settings, with the hole and without. There the hole's atom is a species of its own, and the others may have softer PAW files.", "The reference was calculated at its measured structure.", "The remaining notes are on the crystal's structure and ground state.", "In a wide-gap oxide of Ti, V, Nb, Ta, Mo or W, the gap in r²SCAN is typically 0 to 15% below the measured edge of absorption, by our tests."], "structure": {"cell": {"a": 5.136, "c": 27.638}, "sites": [["Li", "3a", 0, 0, 0], ["Li", "3a", 0, 0, 0.2489], ["Li", "3a", 0, 0, 0.4987], ["Li", "3a", 0, 0, 0.7482], ["Ta", "3a", 0, 0, 0.1405], ["Ta", "3a", 0, 0, 0.3905], ["Ta", "3a", 0, 0, 0.8904], ["Nb", "3a", 0, 0, 0.6402], ["O", "9b", 0.0459, 0.7025, 0.3567], ["O", "9b", 0.0469, 0.3439, 0.1067], ["O", "9b", 0.0469, 0.3436, 0.6066], ["O", "9b", 0.0471, 0.703, 0.8567]], "relaxed_in": "r²SCAN", "starting_structure": "an ordered model of a disordered alloy, made by putting other elements into a structure from the Materials Project or the Crystallography Open Database and relaxing it with the learned potential PET-OMat"}, "values": {"binding_energy_from_the_valence_band_top_eV": 204.53, "binding_energy_shift_eV": 2.23, "initial_state_part_eV": 0.41, "screening_part_eV": 1.82, "counted_from": "the valence band's top", "reference_counted_from": "the Fermi level"}, "ground_state": {"method": "r²SCAN", "program": "our DFT code", "energy_above_hull_meV_per_atom": 1, "magnetic_order": "none"}, "run_times": {"this_property": ["Our DFT code, r²SCAN DFPT permittivity and Born charges with their ground state (20 atoms, 49 k-points, further k-points of its own for the field's response): 15 s on 16 vCPUs (AMD EPYC).", "pydefect, image-charge correction: 1 s on 4 vCPUs (AMD EPYC).", "Its runs, timed or not, include those on its reference."]}}